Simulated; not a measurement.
{"formula": "LaAlTeO6", "space_group": "P-31c", "property": "refractive index and optical absorption", "method": {"name": "r²SCAN by independent particles, moved to HSE06's gap, without excitons, local fields, phonons or spin–orbit coupling", "program": "dft", "known_error": "In our tests on 54 crystals with direct gaps over 1.2 eV, it missed the refractive index measured below the gap by 3% on average, while Abbe numbers were about a quarter too high, and absorption near the edge was often only half the measured."}, "notes": ["If p, d or f levels of Te form a band edge, spin–orbit coupling mixes them, which can brighten a weak or forbidden transition, though not one that parity forbids. r²SCAN misplaces the f levels of La, so the transitions from or to them are unreliable.", "The remaining notes are on the crystal's structure and ground state.", "The gap in r²SCAN is typically 20 to 30% too narrow, by our tests."], "values": {"refractive_index_at_long_wavelengths": 1.83, "electronic_permittivity": 3.37, "refractive_index_at_589_nm": 1.86, "refractive_index_at_589_nm_by_polarisation": {"across c": 1.86, "along c": 1.85}, "birefringence_at_long_wavelengths": 0.007, "birefringence_at_589_nm": 0.008, "abbe_number": 50, "onset_of_direct_absorption_at_1_per_μm_eV": 6.01, "onset_above_band_gap_eV": 0.38, "onset_of_direct_absorption_at_10_per_μm_eV": 6.26, "direct_absorption_at_589_nm_per_μm": 0, "efficiency_of_an_ideal_solar_cell_0.5_μm_thick_by_direct_absorption_percent": 0.0}, "structure": {"cell": {"a": 5.069, "c": 10.484}, "sites": [["La", "2b", 0, 0, 0], ["Al", "2c", "1/3", "2/3", 0.25], ["Te", "2d", "2/3", "1/3", 0.25], ["O", "12i", 0.0018, 0.3771, 0.1478]], "relaxed_in": "r²SCAN", "starting_structure": "a calculated one from the Alexandria database"}, "ground_state": {"method": "r²SCAN", "program": "dft", "energy_above_hull_meV_per_atom": 0, "magnetic_order": "none"}, "notes_on_the_results": {"notes": ["Every transition is moved up by 1.15 eV, which makes the least direct gap 5.81 eV, as in HSE06. The band gap in HSE06 is 5.63 eV, and without phonons nothing is absorbed between the two.", "The transition across r²SCAN's least direct gap, at Γ, is forbidden or nearly so: its Kane energy 2|p|²/m is under 0.01 eV. The first transition at that point whose mean Kane energy is 1 eV or more lies 0.36 eV higher.", "The polarisations' onsets lie close together: their spread, from where one reaches 1 per μm to where all do, is 0.03 eV.", "Up to 13 eV, the mean ε₂, smoothed, has peaks of 2.2 at 6.8 eV, 3.3 at 8.7 eV and 6.2 at 10.9 eV.", "The onsets share the error of HSE06's gap. In our tests on crystals other than halides to which it gave 4 to 6 eV, HSE06 missed 14 measured band gaps by 0.4 eV on average, nearly always too narrow, and 28 edges of absorption by as much, either way."]}, "run_times": {"this_property": ["HSE06 single point with band energies (18 atoms, 32 k-points, bands at 1 k-point): 17 s on 16 vCPUs (AMD EPYC).", "r²SCAN single point with independent-particle optics, 2 runs (18 atoms, 75 k-points): 21 s (1 k-point for the optics, 58 empty bands) and 4.0 min (76 empty bands) on 4 vCPUs (AMD EPYC).", "Together these used 22 vCPU-minutes."]}}